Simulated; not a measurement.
{"formula": "Nb2PtAu", "space_group": "I4/mmm", "property": "orbital make-up of the electronic states", "method": {"name": "r²SCAN, with Löwdin's projections of the states", "program": "our DFT code", "known_error": "In our tests on 61 crystals, our DFT code and VASP agreed within 0.05 eV on a centre and 1 point on a share nine times in ten, but another choice of orbitals often changes a share by 10 to 60% of itself, and typically moves a centre by 0.1 eV, or by 0.3 for an early metal's d and 0.7 for a metal's p."}, "notes": ["Our DFT code projects the states on free atoms' orbitals, made orthogonal by Löwdin's method, and our own script averages over energy, so counts and shares are approximate.", "A shell's centre is the mean energy of the middle 80% of its filled states, over all its element's atoms, and its marks are the means around their 10% and 90% points. Its count includes its share of the bonds, so a formally empty shell has one too.", "Energies are from the Fermi level, and states are counted down to −12 eV, or −17 for Nb 4d. A shell may have gaps between its marks, so its centre is a mean and needn't be a level. Weight in a distant band can pull a mark far out, and the centre too.", "Densities of states are of both spins, and are converged to about 5%, except beside narrow peaks and in dips. Those at the Fermi level are averaged over about 0.1 eV, so beside a steep edge they take in its tail.", "The rest of the states lies in shells that aren't named, such as most elements' outer s, or in no orbital, as between the atoms. Most metals' empty p shells aren't projected on, so their neighbours' counts and shares take in part of that weight.", "These states are calculated without spin–orbit coupling, which would split Au 5d and Pt 5d."], "values": {"filled_shells": {"Nb 4d": {"electrons_per_atom": 4.3, "centre_eV": -2.48, "lower_mark_eV": -6.2, "upper_mark_eV": -0.5}, "Pt 5d": {"electrons_per_atom": 8.9, "centre_eV": -3.97, "lower_mark_eV": -6.2, "upper_mark_eV": -1.9}, "Au 5d": {"electrons_per_atom": 9.4, "centre_eV": -5.72, "lower_mark_eV": -6.7, "upper_mark_eV": -3.2}}, "states_at_the_fermi_level_per_eV_per_atom": 0.6, "mean_states_per_eV_per_atom_in_ranges_from_the_fermi_level": {"−1.5 to 0 eV": 0.76, "−0.3 to 0 eV": 0.58, "0 to 0.3 eV": 0.69, "0 to 1.5 eV": 0.74}, "shares_at_the_fermi_level_percent": {"Nb 4d": 66, "Pt 5d": 16, "Au 5d": 8, "the rest": 10}, "states_at_the_fermi_level_per_eV_per_atom_of_its_element": {"Nb 4d": 0.79, "Pt 5d": 0.39, "Au 5d": 0.18}}, "structure": {"cell": {"a": 3.999, "c": 8.361}, "sites": [["Nb", "4d", 0, 0.5, 0.25], ["Pt", "2a", 0, 0, 0], ["Au", "2b", 0, 0, 0.5]], "relaxed_in": "r²SCAN", "starting_structure": "a calculated one from the Alexandria database"}, "ground_state": {"method": "r²SCAN", "program": "our DFT code", "energy_above_hull_meV_per_atom": 56, "magnetic_order": "none"}, "notes_on_the_results": {"notes": ["Within 1.5 eV of the Fermi level the density of states, per eV and atom and averaged over about 0.1 eV, is highest (1.10) at +0.90 eV. Within 1.5 eV of the Fermi level it is lowest (0.32) at +1.35 eV."]}, "run_times": {"this_property": ["Our DFT code, r²SCAN single point with density of states (4 atoms, 10×10×10 k-mesh, 18×18×18 k-mesh for the density of states): 34 s on 4 vCPUs (Intel Xeon)."]}}